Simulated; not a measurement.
{"formula": "Ca6Zn5In", "space_group": "Cmmm", "property": "optical response and colour of a metal", "method": {"name": "r²SCAN", "program": "dft", "known_error": "In our tests on 21 metals, its reflectance near 633 nm missed the measured one by 4 percentage points in the median, but by 19 to 28 in copper, TiN and AuAl₂, and in an earlier test by 38 in VN."}, "notes": ["The spectrum is that of independent particles, without local fields or spin–orbit coupling. The free electrons' damping isn't calculated, but taken as 0.1 eV. The transitions between bands are smeared by 0.1 eV, and their lifetimes, which would smooth peaks and dips, are left out.", "A reflectance is a flat surface's at normal incidence, and the colour is that of its mirror reflection in daylight. They and ε are means over polarisations. The film is free-standing and has that mean ε, and the sunlight is AM1.5G. The sphere is far smaller than the wavelength, and a value for a range is a mean over photon energy. The dip is the lowest clear local minimum from 390 to 750 nm, and its place is only rough.", "The lowest plasmon is taken as the first energy at which ε₁ rises through zero with an ε₂ under 2, or under 5 if that zero is sharp. The strongest peak of energy loss can lie far higher. Over 8 eV ε₁ often grazes zero, so the plasmon can be many eV wide, and another zero could have counted. Its energy hasn't been tested against measurement."], "structure": {"cell": {"a": 5.177, "b": 15.583, "c": 7.47}, "sites": [["Ca", "4k", 0, 0, 0.2399], ["Ca", "8n", 0, 0.3305, 0.2457], ["Zn", "2b", 0.5, 0, 0], ["Zn", "4i", 0, 0.1667, 0], ["Zn", "4j", 0, 0.1602, 0.5], ["In", "2c", 0.5, 0, 0.5]], "relaxed_in": "r²SCAN", "starting_structure": "a calculated one from the Alexandria database"}, "values": {"unscreened_plasma_energy_of_free_electrons_eV": 4.8, "least_unscreened_plasma_energy_over_polarisations_eV": 4.49, "polarisation_of_plasmon_and_onset": "along c", "lowest_plasmon_eV": 11.47, "interband_onset_eV": null, "reflectance_percent": {"450 nm": 59, "550 nm": 55, "633 nm": 47, "650 nm": 49}, "permittivity_at_633_nm": {"ε1": -2.3, "ε2": 9.5}, "dip_in_reflectance": {"wavelength_nm": 630, "reflectance_percent": 47}, "interband_ε2": {"0.5 eV": 73, "0.75 eV": 24, "1 eV": 11, "1.25 eV": 7.4, "1.5 eV": 5.7, "2 eV": 10, "3 eV": 5.9, "5 eV": 4.1}, "plasmonic_quality_−ε1/ε2_at_633_nm": 0.24, "colour_CIELAB": {"L*": 78, "a*": -4, "b*": -5, "C*": 6}, "sunlight_absorbed_by_an_opaque_piece_percent": 31, "daylight_through_a_10_nm_film_percent": 35, "width_of_hyperbolic_range_eV": 0.0, "absorption_of_a_small_sphere_in_water_um2_per_um3": {"400 to 700 nm": 30, "700 to 1350 nm": 7.4}, "mean_interband_ε2_from_800_to_2500_nm": 18}, "ground_state": {"method": "r²SCAN", "program": "dft", "energy_above_hull_meV_per_atom": 41, "magnetic_order": "none"}, "notes_on_the_results": {"notes": ["The free electrons' plasma energy is 4.80 eV (4.5 along a, 4.7 along b and 5.2 along c). The plasmon is given for light polarised along c, where the crystal conducts best. With the transitions between bands, the lowest plasmon lies at 11.47 eV, where that polarisation's ε₁ rises through zero and ε₂, with the free electrons' part, is 0.24.", "Up to 8 eV, the mean ε₂ of the transitions between bands has local peaks of 12 at 2.2 eV and 3.0 at 7.4 eV. For light polarised along c, the ε₂ of the transitions between bands is already over 1 at 0.3 eV, the lowest energy that is looked at, so no onset is given. A clear window, in which it stays under 1 just above the plasmon, is looked for only where the plasmon lies under 5 eV.", "At 633 nm, depending on the polarisation, it reflects 48% along a, 46% along b and 47% along c, a contrast of 2 points.", "Between 0.5 and 5 eV, a small sphere of it in water absorbs with its most prominent peak at 1.81 eV, where its cross-section for each volume is 25 μm² per μm³ and ε is −3.8 + 7.6i for the polarisation that absorbs most. By 5 eV that cross-section has risen further, to 129. The sphere's plasmon needs ε₁ near −3.5 and a small ε₂.", "From 7.19 eV to 7.29 eV, ε₁ is negative for one polarisation and positive for another. But to count as hyperbolic it has to be larger in size than ε₂ in both, and no such range is 0.05 eV wide. Within that stretch it comes nearest at 7.24 eV, where ε is −0.07 + 2.3i along a, 0.03 + 2.3i along b and −0.37 + 2.4i along c."]}, "run_times": {"this_property": ["r²SCAN single point with independent-particle optics (12 atoms, 192 k-points, 96-point k-mesh for the optics, 182 bands, k·p interpolation between the k-points): 2.3 min on 4 vCPUs (AMD EPYC)."]}}